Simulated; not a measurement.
{"formula": "(NH4)2NaCrF6", "space_group": "Fm-3m", "property": "band gap and magnetic moments under pressure", "method": {"name": "r²SCAN+U (U = 1 eV on Cr), from cells of slightly less and more volume with the shape and atoms relaxed, at 0 K", "program": "dft", "known_error": "In our tests of r²SCAN on nine mostly stiff crystals without moments, the gap's dE/d ln V was on average 1.0 eV from the measured one and its dE/dP 7 meV per GPa, though a soft crystal's error per GPa can be many times that, and those tests say nothing of a magnet's slopes."}, "notes": ["The remaining notes are on the crystal's structure and ground state.", "In our tests on five chlorides and bromides, the gap in r²SCAN with a U was up to 1.5 eV too narrow. We have tested no fluoride, whose gap may be several eV too narrow.", "r²SCAN+U can choose the wrong magnetic order, or give one to a crystal that really has none."], "caution": "Some of these results are doubtful; see the notes after them.", "values": {"gap_slope_with_pressure_meV_per_GPa": 19.6, "gap_slope_with_log_volume_eV": -0.87, "least_direct_gap_slope_with_log_volume_eV": -0.87, "log_moment_slope_with_log_volume": 0.02, "hydrostatic_bulk_modulus_GPa": 44.7}, "structure": {"cell": {"a": 8.476}, "sites": [["Na", "4a", 0, 0, 0], ["Cr", "4b", 0.5, 0.5, 0.5], ["N", "8c", 0.25, 0.25, 0.25], ["H", "32f", 0.3195, 0.3195, 0.3195], ["F", "24e", 0.2744, 0, 0]], "relaxed_in": "r²SCAN+U (U = 1 eV on Cr)", "starting_structure": "a calculated one from the Materials Project"}, "ground_state": {"method": "r²SCAN+U", "program": "dft", "energy_above_hull_meV_per_atom": 0, "band_gap_eV": 4.16, "magnetic_order": "ferromagnetic", "kind_of_order_is_decided_in_this_method": false}, "notes_on_the_results": {"notes": ["With 2% less and more volume (steps of 0.02 in ln V), and the shape and atoms relaxed, in the same magnetic order, the pressure changes by +0.94 and −0.84 GPa, which is a bulk modulus of 44.7 GPa.", "The r²SCAN+U gap changes by +18 meV when squeezed and by −17 meV when stretched, so dE/d ln V is −0.87 eV and dE/dP is 19.6 meV per GPa.", "The gap stays direct, so the least direct gap has nearly the same slope.", "The integral of the spin density's size, which is 0.17 μB per atom, changes by −0.03% when squeezed and by +0.03% when stretched, so d ln m/d ln V is 0.02. The net moment doesn't change.", "A slope of under 1 eV in the volume is within the method's error, so even its sign is unsure.", "The remaining notes are on the crystal's structure and ground state.", "The magnetic order is undecided, since the lowest states are too close to rank with confidence.", "The gap depends on the order: in r²SCAN+U and on the same k-points, another state, with opposed spins and no net moment, has a gap that is 0.07 eV wider."]}, "run_times": {"this_property": ["r²SCAN+U relaxation in a fixed cell, 3 runs (18 atoms, 7×7×7 k-mesh, spin-polarised): from 8 s (1 step) to 12 s (4 steps) on 16 vCPUs (AMD EPYC), summing to 30 s.", "r²SCAN+U single point with band energies, 3 runs (18 atoms, 7×7×7 k-mesh, bands at 24 k-points, spin-polarised): 6 to 8 s each on 16 vCPUs (AMD EPYC), summing to 20 s.", "Together these used 13 vCPU-minutes."]}}